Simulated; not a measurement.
{"formula": "Mg2InNbN4", "space_group": "Pmn2_1", "property": "piezoelectric response", "method": {"name": "r²SCAN, from the Berry phases and stresses of strained cells, the Born charges and the vibrations at Γ, at 0 K", "program": "dft", "known_error": "In our tests of r²SCAN on three crystals like wurtzite, d₃₃ was 2 to 20% from the measured one, and a soft crystal's coefficients, or those whose electrons' and atoms' parts largely cancel, can be much further off."}, "notes": ["The coefficients are the independent ones of one domain, in Voigt's notation, with x along a and y in the plane of a and b. e is for a held strain, and d for a free crystal. Both change sign in the inverted crystal.", "The remaining notes are on the crystal's structure and ground state.", "The gap in r²SCAN is typically 20 to 30% too narrow, by our tests."], "structure": {"cell": {"a": 6.859, "b": 5.931, "c": 5.389}, "sites": [["Mg", "4b", 0.2488, 0.1661, 0], ["In", "2a", 0, 0.3347, 0.4992], ["Nb", "2a", 0, 0.6707, 0.9949], ["N", "2a", 0, 0.3538, 0.0951], ["N", "2a", 0, 0.6785, 0.6355], ["N", "4b", 0.2335, 0.8289, 0.1095]], "relaxed_in": "r²SCAN", "starting_structure": "a calculated one from the Alexandria database"}, "values": {"largest_longitudinal_e_C_per_m2": 1.3, "largest_longitudinal_d_pC_per_N": 12.5, "largest_shear_d_pC_per_N": 14.4, "size_of_hydrostatic_d_pC_per_N": 2.6, "largest_longitudinal_g_mV_m_per_N": 96.5, "largest_thickness_coupling_k2_percent": 7.9, "largest_shear_thickness_coupling_k2_percent": 9.5, "largest_clamped_film_e31f_C_per_m2": 1.21, "largest_harvesting_figure_GPa": 12.3, "e_C_per_m2": {"e15": 0.19, "e24": 0.27, "e31": 0.48, "e32": 0.4, "e33": -1.3}, "d_pC_per_N": {"d15": 3.0, "d24": 4.4, "d31": 5.4, "d32": 4.4, "d33": -12.5}, "elastic_constants_GPa": {"C11": 233, "C12": 109, "C13": 101, "C22": 217, "C23": 92.5, "C33": 181, "C44": 60.5, "C55": 65.0, "C66": 59.6}}, "ground_state": {"method": "r²SCAN", "program": "dft", "energy_above_hull_meV_per_atom": 34, "magnetic_order": "none"}, "notes_on_the_results": {"notes": ["The longitudinal e is largest in size along c, at −1.30 C/m². Of that, +0.84 comes from the electrons with the atoms held, and −2.14 from the atoms' shifts.", "A plate's most nearly longitudinal thickness vibration has a coupling k² of up to 7.9%, with the plate's normal along c. Along it, the static permittivity with the cell held is 12.3, and the stiffness against stretching is 181 GPa. A shear thickness vibration's k² is up to 9.5%, with the normal along (x, y, z) = (0.55, 0.00, 0.84). Its motion is along (x, y, z) = (0.79, 0.00, −0.62), with an e of 0.77 C/m² in size and a stiffness at zero field of 53.1 GPa. The static permittivity along that normal is 11.9.", "In a film that its substrate holds in the plane, the transverse coefficient e₃₁,f, which is the charge on its faces for a stretch in the plane, is up to 1.21 C/m² in size, with the film's normal along c. With that normal, e₃₁,f is +1.21 C/m² for a stretch along (x, y, z) = (1.00, 0.00, 0.00), against +1.06 for one across that. Of the +1.21, −0.85 comes from the electrons with the atoms held, and +2.06 from the atoms' shifts. The harvesting figure e₃₁,f²/ε is up to 12.3 GPa, with the normal along c, where the film's relative permittivity is 13.3.", "In size, the largest longitudinal d is 12.5 pC/N, along c. The largest voltage coefficient g of a plate with electrodes on its faces, which is d over the free crystal's permittivity, both along its normal, is 96.5 mV m/N, along c. The largest shear coefficient of any cut is 14.4 pC/N in size, with the field along (x, y, z) = (0.56, 0.00, 0.83), and the shear in a plane that contains the field. The hydrostatic coefficient, which is the polarisation that an equal pressure on all sides gives, is 2.6 pC/N in size. For a field along the polar axis, in whichever sense gives the larger result, the least of the three principal strain coefficients is −5.4 pC/N."]}, "run_times": {"this_property": ["r²SCAN DFPT Γ-point phonons, permittivity and Born charges with their ground state (16 atoms, 48 k-points, further k-points of its own for the field's response): 42 s on 16 vCPUs (Intel Xeon).", "r²SCAN single point with Berry-phase polarisation, 7 runs (16 atoms, 100 k-points): 9 to 11 s each on 4 vCPUs (AMD EPYC), summing to 70 s.", "Together these used 16 vCPU-minutes."]}}